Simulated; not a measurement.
{"formula": "VFeRuZn", "space_group": "F-43m", "property": "Bader charges", "method": {"name": "r²SCAN, with Bader's analysis of the density", "program": "our DFT code", "known_error": "In our tests on over 100 crystals, our DFT code's and VASP's mean charges of an element differed by 0.01 e in the median, and by about 0.3 e at most, in perchlorates, where our DFT code's match a calculation with all the electrons."}, "notes": ["A Bader charge is not an oxidation state: in a salt it's usually smaller, and in an alloy it also counts how the atoms share the space.", "Our own script averages the atoms' charges, and gives any maximum of the density on a bond between two like atoms of a non-metal or metalloid to those atoms.", "Electrons between the atoms, as in an electride, count as an atom's unless the density has a maximum there.", "The remaining notes are on the crystal's structure and ground state.", "r²SCAN puts the magnetic metals Cr, Fe and Co too low in energy beside many of their compounds, so one that has been made can seem unstable, most of all where that element is among its competing phases.", "r²SCAN can give a metal moments that are too large, or that the real one lacks, and can choose the wrong order."], "caution": "The crystal's structure or ground state is in some doubt; see the notes after the results.", "values": {"mean_charges_e": {"V": 1.01, "Fe": -0.06, "Ru": -0.99, "Zn": 0.04}, "mean_basin_volumes_Å3": {"V": 9.8, "Fe": 12.4, "Ru": 17.6, "Zn": 11.4}}, "structure": {"cell": {"a": 5.895}, "sites": [["V", "4a", 0, 0, 0], ["Fe", "4c", 0.25, 0.25, 0.25], ["Ru", "4d", 0.75, 0.75, 0.75], ["Zn", "4b", 0.5, 0.5, 0.5]], "relaxed_in": "r²SCAN", "starting_structure": "a calculated one from the Open Quantum Materials Database"}, "ground_state": {"method": "r²SCAN", "program": "our DFT code", "energy_above_hull_meV_per_atom": 138, "magnetic_order": "antiferromagnetic"}, "notes_on_the_results": {"notes": ["The remaining notes are on the crystal's structure and ground state.", "In its magnetic order, a distortion strains the crystal by up to 0.3% and shifts atoms by up to 0.03 Å, which is averaged out in the structure that is given."]}, "run_times": {"this_property": ["Our DFT code, r²SCAN single point with Bader charges (8 atoms, 2,048 k-points, spin-polarised): 37 s on 16 vCPUs (AMD EPYC)."]}}